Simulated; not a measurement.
{"formula": "NiIr4", "space_group": "I4/m", "property": "magnetocrystalline anisotropy and orbital moments", "method": {"name": "r²SCAN with spin–orbit coupling, in the projected form, by second variation, summed by tetrahedra", "program": "dft", "known_error": "On 20 ferromagnetic metals in our tests, given their measured structures and orders, it had the measured easy direction for 16 and the anisotropy constant within a factor of two for 10, but another order can reverse its sign. r²SCAN has no unique form for spins that can tilt. On 60 random magnets with small cells, in the DFT code but with smearing, older PAW data and coarser k-meshes, the spin–orbit part in its multicollinear form, which we trust less, differed from the projected form's by a median of 21%, and had the other sign for 6. In the projected form, second variation came within 10% of self-consistent runs for 56 of the 58 of those that had both."}, "notes": ["With so heavy an element, second variation can be a third off a self-consistent result.", "The anisotropy is for 0 K, and includes the dipolar energy. We haven't tested the orbital moments against measurements.", "The remaining notes are on the crystal's structure and ground state.", "r²SCAN can give a metal moments that are too large, or that the real one lacks, and can choose the wrong order."], "structure": {"cell": {"a": 5.993, "c": 3.783}, "sites": [["Ni", "2a", 0, 0, 0], ["Ir", "8h", 0.2016, 0.3983, 0]], "relaxed_in": "r²SCAN", "starting_structure": "a calculated one from the Alexandria database"}, "values": {"anisotropy_constant_MJ_per_m3": -3.4, "anisotropy_energy_meV_per_magnetic_atom": -1.4, "easy_plane_at_right_angles_to": "c", "direction_is_clear_of_the_k_point_error": true, "field_that_turns_it_out_of_the_plane_T": 40, "spin_magnetisation_T": 0.21, "orbital_moments_μB": {"spins along c": {"Ni": -0.005, "Ir": 0.024}, "spins along a": {"Ni": 0.013, "Ir": 0.029}}}, "ground_state": {"method": "r²SCAN", "program": "dft", "energy_above_hull_meV_per_atom": 17, "magnetic_order": "ferromagnetic"}, "notes_on_the_results": {"notes": ["Spin–orbit coupling is added to the collinear state by second variation. In r²SCAN the spin moments within atomic spheres are Ni 0.73, Ir 0.14 μB.", "The spins lie in the plane at right angles to c. Along c they cost 1.44 meV per magnetic atom more, so K = −3.40 MJ/m³, to within about 0.26 from the k-points and how they are summed.", "In meV per magnetic atom, the energy along a less that along c is made of −1.34 from spin–orbit coupling in second variation with smearing, −0.10 from removing the smearing and +0.00 from the dipolar fields between the atoms (without a sample's shape). Half the change in each element's spin–orbit energy is Ni +0.01, Ir −0.97. That splits what two elements cause together equally between them, and would add up to the first part if second order were exact.", "Orbital moments are means over a site's atoms, projected on orthogonalised (Löwdin) atomic orbitals, in second variation, and positive where parallel to the atom's spin.", "As a magnet it has no easy axis, and so no magnetic hardness.", "The dipolar part is summed over the spin density of the run without spin–orbit coupling. It leaves out each atom's field on itself, taking an atom to be all the points that lie nearest to it.", "In its projected form, r²SCAN sees the spin density only along the direction that is being tested, so a tilt of the spins away from that direction has no exchange field.", "The finest k-mesh has 8,000 points. The directions' energies are summed on it by tetrahedra, which have no smearing but converge more slowly with the k-mesh. The density, the spin and orbital moments and the elements' shares have a Gaussian smearing of 0.1 eV. The PAW data and the cutoff, of 627 eV, are the defaults of the DFT code."]}, "run_times": {"this_property": ["r²SCAN single point (5 atoms, 10×10×10 k-mesh, spin-polarised): 35 s on 4 vCPUs (Intel Xeon).", "NumPy and SciPy, dipolar sum over the spin density: 4 s on 4 vCPUs (Intel Xeon).", "r²SCAN single point with force-theorem magnetic anisotropy, continued from the converged state (5 atoms, 10×10×10 k-mesh, 20×20×20 k-mesh for the non-self-consistent bands, spin-polarised): 5.8 min on 4 vCPUs (Intel Xeon).", "Together these used 26 vCPU-minutes."]}}